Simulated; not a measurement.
{"formula": "La5Fe3Ga2", "space_group": "I2_13", "property": "relaxed structure and formation energy", "method": {"name": "r²SCAN", "program": "dft", "known_error": "On magnetic metals in our tests, it missed measured formation enthalpies by 0.08 eV per atom and volumes by 2% on average. Its competing phases and elements may have used any of our builds. Put on one zero, their energies agreed within 0.13 meV per atom in nine of ten, but about one magnetic run in fifty ended in another state."}, "notes": ["A learned potential took the relaxation's first steps, and DFT finished it. No distortion of lower symmetry was looked for, except any that an order of spins or orbitals brings, so the crystal may be unstable against one.", "The hull is built from a list of measured and predicted phases of these elements, in the same method. Most of those were relaxed by a learned potential and then loosely by DFT, which in a few left the potential's cell as it was.", "In our tests the cohesive energies of 22 transition metals missed by 0.4 eV per atom on average, and a compound carries its elements' errors in proportion.", "The states at the Fermi level are averaged over about 0.1 eV.", "A label such as La1 counts that element's sites, in the structure's order.", "The formation energy is relative to double hcp La, ferromagnetic bcc Fe and α-Ga.", "Our list of phases has no other structure of this formula, so none was compared.", "r²SCAN puts the magnetic metals Cr, Fe and Co too low in energy beside many of their compounds, so one that has been made can seem unstable, most of all where that element is among its competing phases. In our tests, the formation energies of CoSb, Co₂P, Zr₂Co, HfCo₂, FeGe, FeSi and Cr₃Si lay about 0.1 to 0.2 eV per atom above measured ones, but those of Pt's alloys with Cr or Fe (CrPt₃, FePt, FePt₃ and Fe₃Pt) lay about as far below.", "r²SCAN can give a metal moments that are too large, or that the real one lacks, and can choose the wrong order."], "caution": "Some of these results are doubtful; see the notes after them.", "values": {"formation_energy_eV_per_atom": -0.065, "energy_above_hull_meV_per_atom": 236, "cohesive_energy_eV_per_atom": 4.0, "band_gap_eV": 0.0, "states_at_fermi_level_per_eV_per_atom": 0.75, "unenhanced_sommerfeld_coefficient_mJ_per_K2_per_mol_of_atoms": 1.76, "density_g_per_cm3": 6.83, "volume_Å3_per_atom": 24.34, "magnetic_order": "antiferromagnetic", "kind_of_order_is_decided_in_this_method": true, "net_moment_μB_per_formula_unit": 0.0, "dimensions_of_bonding": 3, "is_polar": false, "nearest_neighbours_Å": {"Fe–Ga": 2.57, "La–Fe": 2.76}, "neighbours": {"La1": "3 Fe at 3.03 Å, 1 Ga at 3.24 Å and 9 La (3 at 3.55, 3 at 3.70 and 3 at 3.77 Å)", "La2": "4 Fe (2 at 2.76 and 2 at 3.42 Å, the nearest two 155° apart), 4 Ga (2 at 3.28 and 2 at 3.36 Å) and 8 La (2 at 3.70, 2 at 3.77 and 4 at 3.99 Å)", "Fe": "2 Ga at 2.57 Å and 6 La (2 at 2.76, 2 at 3.03 and 2 at 3.42 Å)", "Ga": "3 Fe at 2.57 Å and 7 La (1 at 3.24, 3 at 3.28 and 3 at 3.36 Å)"}, "lowest_mixture_of_other_formulas": [{"formula": "La3Ga", "space_group": "P2_1/c", "share_of_atoms": 0.5, "formation_energy_eV_per_atom": -0.38, "structure_is_from": "our own calculations"}, {"formula": "Fe", "share_of_atoms": 0.3}, {"formula": "La5Ga3", "space_group": "P4/ncc", "share_of_atoms": 0.2, "formation_energy_eV_per_atom": -0.557, "structure_is_from": "the Materials Project"}], "energy_above_that_mixture_meV_per_atom": 236}, "structure": {"cell": {"a": 9.911}, "sites": [["La", "8a", 0.1052, 0.1052, 0.1052], ["La", "12b", 0.4406, 0, 0.25], ["Fe", "12b", 0.8578, 0, 0.25], ["Ga", "8a", 0.2939, 0.2939, 0.2939]], "relaxed_in": "r²SCAN", "before_relaxation": {"source": "a guess, made by putting other elements into a known structure and scaling its cell", "space_group": "I2_13", "cell": {"a": 9.931}, "sites": [["La", "8a", 0.108, 0.108, 0.108], ["La", "12b", 0.4409, 0, 0.25], ["Fe", "12b", 0.8707, 0, 0.25], ["Ga", "8a", 0.2943, 0.2943, 0.2943]]}}, "notes_on_the_results": {"notes": ["A non-collinear magnetic order, of which none was calculated, is likely to be lower.", "In its magnetic order, a distortion strains the crystal by up to 0.8% and shifts atoms by up to 0.04 Å, which is averaged out in the structure that is given."]}, "run_times": {"relaxation_and_ground_state": ["The learned potential PET-OMat, first guess at the structure, which DFT may not use (20 atoms): 8 s on 4 vCPUs (Intel Xeon).", "r²SCAN single point, 2 runs (20 atoms): 28 s (5×5×5 k-mesh, light settings) and 80 s (3×3×3 k-mesh, spin-polarised) on 4 vCPUs (Intel Xeon).", "r²SCAN single point, 18 runs (spin-polarised): from 25 s (20 atoms, 128 k-points, light settings) to 6.5 min (40 atoms, 64 k-points, light settings) on 16 vCPUs, summing to 39 min.", "r²SCAN relaxation, 3 runs (spin-polarised): from 85 s (20 atoms, 5×5×5 k-mesh, 7 steps) to 3.8 min (40 atoms, 54 k-points, 5 steps) on 16 vCPUs (Intel Xeon), summing to 7.8 min.", "r²SCAN single point with band energies (40 atoms, 108 k-points, bands at 111 k-points, spin-polarised): 6.1 min on 16 vCPUs (AMD EPYC).", "Together these used 14 vCPU-hours."]}}